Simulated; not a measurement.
{"formula": "SrPd2GaGe", "space_group": "P4/nmm", "property": "electric field gradients and quadrupole couplings", "method": {"name": "r²SCAN", "program": "our DFT code", "known_error": "In our tests on 74 crystals, 83 quadrupole couplings of various elements lay typically 10% from the measured ones, and within 25% four times in five, though small ones can be far off."}, "notes": ["The gradients are for atoms at rest. Vzz is the tensor's principal value of largest size. A coupling is the size of eQVzz/h, for the isotope's tabulated quadrupole moment Q (Stone, IAEA, INDC(NDS)-0833, 2021). A site's number counts its element's sites in the structure's order."], "caution": "Some of these results are doubtful; see the notes after them.", "structure": {"origin_choice": 2, "cell": {"a": 4.369, "c": 10.373}, "sites": [["Sr", "2c", 0.25, 0.25, 0.2476], ["Pd", "2a", 0.75, 0.25, 0], ["Pd", "2c", 0.25, 0.25, 0.631], ["Ga", "2b", 0.75, 0.25, 0.5], ["Ge", "2c", 0.25, 0.25, 0.8768]], "relaxed_in": "r²SCAN", "starting_structure": "a calculated one from the Open Quantum Materials Database"}, "values": {"sites": {"Sr": {"Vzz_1e21_V_per_m2": 1.34, "asymmetry": 0.0, "isotope": "87Sr", "quadrupole_coupling_size_MHz": 9.9, "highest_NQR_line_MHz": 1.65}, "Pd1": {"Vzz_1e21_V_per_m2": 4.28, "asymmetry": 0.0, "isotope": "105Pd", "quadrupole_coupling_size_MHz": 68.2, "highest_NQR_line_MHz": 20.5}, "Pd2": {"Vzz_1e21_V_per_m2": -2.63, "asymmetry": 0.0, "isotope": "105Pd", "quadrupole_coupling_size_MHz": 41.9, "highest_NQR_line_MHz": 12.6}, "Ga": {"Vzz_1e21_V_per_m2": -2.84, "asymmetry": 0.0, "Vzz_axis": "along c", "isotope": "69Ga", "quadrupole_coupling_size_MHz": 11.8, "highest_NQR_line_MHz": 5.88}, "Ge": {"Vzz_1e21_V_per_m2": null}}}, "ground_state": {"method": "r²SCAN", "program": "our DFT code", "energy_above_hull_meV_per_atom": 25, "magnetic_order": "none"}, "notes_on_the_results": {"notes": ["In 10²¹ V/m², Vzz comes out as +0.07 (asymmetry 0.00) at Ge. That isn't given as a value, since it changes much with the k-points.", "By Löwdin's projections, Ga's p orbital along the axis of Vzz holds 0.78 electrons, and the two across it 0.66 each on average. These counts move charge from anions to cations, so they compare only between sites with like neighbours, and to about 0.03 electron. In our tests an imbalance of under 0.2 electron followed the gradient poorly.", "The gradient at Pd1 and Pd2 is what is left of large parts that cancel. In our repeats of gradients over 0.3 × 10²¹ V/m² that passed our other checks, our DFT code's and VASP's sizes differed by over a quarter at 3 of 36 sites of Pd and 12 of 55 of Pt.", "At Sr, Pd1 and Pd2, a coarser mesh of k-points may change the gradient by up to a quarter, or by 0.04 × 10²¹ V/m² where it is small."]}, "run_times": {"this_property": ["Our DFT code, r²SCAN single point with electric field gradients, 2 runs (10 atoms): 10 s (968 k-points) and 19 s (1,960 k-points) on 16 vCPUs (AMD EPYC).", "Our DFT code, r²SCAN single point (10 atoms, 432 k-points): 24 s on 4 vCPUs (AMD EPYC).", "Together these used 9.3 vCPU-minutes."]}}